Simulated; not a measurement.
{"formula": "SrCd2As2", "space_group": "P-3m1", "property": "surface energy and band edges", "of": {"face": "(1 0 -1 2)", "termination": "As, with Cd at 0.26 Å beneath it as cut"}, "method": {"name": "r²SCAN+rVV10 on a slab, with HSE06 for the band edges that are marked so", "program": "dft", "known_error": "In our tests on ten faces, ionisation energies were on average 0.4 eV off in HSE06 and 0.8 in r²SCAN, and up to 1.1 and 1.7 too low (MgO), and seven faces' affinities 0.3 and 0.4 eV off on average, and up to 0.9 and 1.2; the surface energy is untested."}, "notes": ["The cut breaks 8.4 Cd–As (2.72 to 2.82 Å) and 4.2 Sr–As (3.17 Å) bonds per nm², besides 4.2 Cd–Cd (3.23 Å) contacts, for the two new faces together.", "The slab is bare and stoichiometric. A learned potential (PET-OMat) chose its cut and starting positions, from which r²SCAN+rVV10 relaxed it, with its middle held. A reconstruction may have been missed."], "caution": "The crystal's structure or ground state is in some doubt; see the notes after the results.", "structure": {"cell": {"a": 4.454, "c": 7.401}, "sites": [["Sr", "1a", 0, 0, 0], ["Cd", "2d", "1/3", "2/3", 0.3682], ["As", "2d", "1/3", "2/3", 0.7499]], "relaxed_in": "r²SCAN+rVV10", "starting_structure": "a calculated one from the Materials Project", "slab": {"atoms": 40, "thickness_A": 21.4, "surface_cell": {"a": 4.45, "b": 10.69, "gamma": 90.0}}}, "values": {"surface_energy_J_per_m2": 0.77, "ionisation_energy_eV": 4.42, "electron_affinity_eV": 3.73, "ionisation_energy_hse06_eV": 4.5, "electron_affinity_hse06_eV": 3.57, "gap_at_face_eV": 0.69, "tensile_surface_stress_averaged_over_directions_N_per_m": 0.2, "outer_atoms_move_out_from_slab_middle_A": {"As": 0.05}}, "ground_state": {"method": "r²SCAN+rVV10", "program": "dft", "energy_above_hull_meV_per_atom": 0, "magnetic_order": "none"}, "notes_on_the_results": {"notes": ["Another cut of this face gives 0.81 J/m².", "The remaining notes are on the crystal's structure and ground state.", "At its size, the gap in r²SCAN+rVV10 is typically 20 to 40% too narrow, by our tests, and can be under half the real one."]}, "run_times": {"this_property": ["The learned potential PET-OMat, first guess at the structure, which DFT may not use (5 atoms): 14 s on 4 vCPUs (AMD EPYC).", "The learned potential PET-OMat, screening and relaxations of candidate slabs, 3 runs (at most 128 atoms): from 28 s (1 face) to 2.9 min (12 faces) on 16 vCPUs, summing to 4.4 min.", "r²SCAN+rVV10 relaxation in a fixed cell (25 atoms, 15 k-points, cell with vacuum, 4 steps): 46 s on 4 vCPUs (Intel Xeon 6975P-C).", "r²SCAN+rVV10 single point, 4 runs: from 6 s (5 atoms, 280 k-points) to 62 s (25 atoms, 28 k-points, cell with vacuum) on 4 vCPUs, summing to 92 s.", "r²SCAN+rVV10 relaxation in a fixed cell, 6 runs (cell with vacuum): from 15 s (15 atoms, 25 k-points, 2 steps) to 82 s (80 atoms, 9 k-points, 4 steps) on 16 vCPUs, summing to 4.2 min.", "r²SCAN+rVV10 relaxation in a fixed cell (10 atoms, 25 k-points, cell with vacuum, 4 steps): 16 s on 4 vCPUs (AMD EPYC).", "r²SCAN+rVV10 single point, 8 runs: from 10 s (10 atoms, 156 k-points) to 80 s (80 atoms, 12 k-points, cell with vacuum) on 16 vCPUs, summing to 4.4 min.", "r²SCAN+rVV10 single point, 4 runs (cell with vacuum): from 9 s (10 atoms, 16 k-points) to 33 s (25 atoms, 8 k-points) on 4 vCPUs (AMD EPYC), summing to 71 s.", "r²SCAN+rVV10 single point with band energies, 4 runs (cell with vacuum): from 8 s (15 atoms, 49 k-points, bands at 16 k-points) to 2.7 min (80 atoms, 12 k-points, bands at 14 k-points) on 16 vCPUs (AMD EPYC), summing to 5.4 min.", "r²SCAN+rVV10 single point with band energies, 2 runs (5 atoms, bands at 1 k-point): 5 s (144 k-points) and 6 s (196 k-points) on 4 vCPUs (AMD EPYC).", "HSE06 single point (5 atoms, 144 k-points): 13 s on 16 vCPUs (Intel Xeon).", "HSE06 single point, 4 runs (cell with vacuum): from 11 s (10 atoms, 16 k-points) to 3.9 min (60 atoms, 4 k-points) on 16 vCPUs (AMD EPYC), summing to 7.7 min.", "Together these used 7.3 vCPU-hours.", "These runs were for 4 cuts of its faces together."]}}